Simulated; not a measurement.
{"formula": "Sr2LaGaO5", "space_group": "Fmmm", "property": "Seebeck coefficient against doping and temperature", "of": {"carriers": "electrons"}, "method": {"name": "Boltzmann equation at a constant relaxation time, on HSE06's bands with spin–orbit coupling, as our own script fitted them to its levels and r²SCAN's", "program": "The DFT code and BoltzTraP2 26.3.1", "known_error": "In our only tests with gaps over 1 eV in r²SCAN, on three oxides and TiCoSb, whose gaps reach 2.2 eV, it fell short of all 14 measured coefficients, typically by a third."}, "notes": ["BoltzTraP2 interpolated the bands from 335 k-points that symmetry leaves distinct, and misses further points near the edges by about 2 meV.", "Each mass is that of one parabolic band with as many electrons and the same conductivity or Seebeck coefficient.", "The values without an axis are for grains of all orientations side by side.", "While one sign of carrier conducts, the coefficient depends on how the relaxation time changes with energy, and not on its length. The second set of values has scattering in proportion to the density of states, which in doped crystals missed measurements by more, nearly always falling short, and sometimes had the wrong sign.", "The highest power factor is sought among the dopings of 10¹⁷ to 10²¹ per cm³ that give the coefficient the carriers' own sign, and leave the Fermi level within 0.5 eV of the gap.", "Doping only moves the Fermi level in the static crystal's bands, which is crude at 10²¹ per cm³. Phonon drag and polarons are left out, and whether the crystal can be so doped or so heated isn't calculated.", "The remaining notes are on the crystal's structure and ground state.", "The gap in r²SCAN is typically 20 to 30% too narrow, by our tests."], "values": {"net_doping_per_cm3": [1e+18, 1e+19, 1e+20, 1e+21], "seebeck_coefficient_microvolt_per_K": {"300 K": [-611, -414, -233, -78], "600 K": [-704, -506, -309, -117], "900 K": [-736, -538, -339, -140]}, "seebeck_coefficient_with_scattering_by_density_of_states_microvolt_per_K": {"300 K": [-518, -322, -146, -62], "600 K": [-640, -443, -252, -91], "900 K": [-698, -500, -305, -124]}, "seebeck_coefficient_by_axis_microvolt_per_K": {"a": {"300 K": [-574, -378, -201, -92], "600 K": [-708, -510, -318, -151], "900 K": [-766, -568, -372, -185]}, "b": {"300 K": [-598, -401, -221, -79], "600 K": [-698, -500, -304, -116], "900 K": [-731, -533, -335, -135]}, "c": {"300 K": [-634, -438, -252, -74], "600 K": [-709, -511, -313, -113], "900 K": [-736, -538, -339, -137]}}, "conductivity_over_relaxation_time_1e18_per_ohm_m_s": {"300 K": [0.018, 0.18, 1.7, 16], "600 K": [0.016, 0.16, 1.6, 14], "900 K": [0.014, 0.14, 1.3, 12]}, "conductivity_over_relaxation_time_by_axis_1e18_per_ohm_m_s": {"a": {"300 K": [0.0044, 0.043, 0.38, 2.8], "600 K": [0.0033, 0.033, 0.32, 3.0], "900 K": [0.0031, 0.031, 0.31, 3.0]}, "b": {"300 K": [0.027, 0.27, 2.5, 22], "600 K": [0.022, 0.22, 2.2, 19], "900 K": [0.019, 0.19, 1.9, 16]}, "c": {"300 K": [0.022, 0.22, 2.2, 23], "600 K": [0.022, 0.22, 2.2, 20], "900 K": [0.019, 0.19, 1.9, 17]}}, "fermi_level_above_the_conduction_band_bottom_eV": {"300 K": [-0.11, -0.05, 0.02, 0.13], "600 K": [-0.29, -0.17, -0.05, 0.11], "900 K": [-0.49, -0.31, -0.13, 0.08]}, "conductivity_mass_in_electron_masses": {"300 K": [1.6, 1.6, 1.6, 1.8], "600 K": [1.8, 1.8, 1.8, 2.0], "900 K": [2.1, 2.1, 2.1, 2.3]}, "seebeck_mass_in_electron_masses": {"300 K": [2.5, 2.5, 2.7, 2.7], "600 K": [2.5, 2.6, 2.5, 2.2], "900 K": [2.2, 2.2, 2.2, 1.8]}, "highest_power_factor_over_relaxation_time_1e10_W_per_m_K2_s": {"300 K": 13, "600 K": 23, "900 K": 26}, "doping_at_that_power_factor_per_cm3": {"300 K": 4e+20, "600 K": 5e+20, "900 K": 6e+20}, "seebeck_coefficient_at_that_power_factor_microvolt_per_K": {"300 K": -136, "600 K": -175, "900 K": -187}, "gap_of_these_bands_eV": 4.98}, "structure": {"cell": {"a": 9.583, "b": 9.702, "c": 11.353}, "sites": [["Sr", "8f", 0.25, 0.25, 0.25], ["Sr", "8g", 0.1734, 0, 0], ["La", "8h", 0, 0.3208, 0], ["Ga", "8i", 0, 0, 0.2486], ["O", "8e", 0.25, 0.25, 0], ["O", "16m", 0, 0.1474, 0.1463], ["O", "16n", 0.1429, 0, 0.356]], "relaxed_in": "r²SCAN", "starting_structure": "a calculated one from the Materials Project"}, "ground_state": {"method": "r²SCAN", "program": "dft", "energy_above_hull_meV_per_atom": 4, "magnetic_order": "none"}, "notes_on_the_results": {"notes": ["The bands are r²SCAN's, corrected by a fit to HSE06's own levels at 49 k-points. Near the edges the fit misses a point that is left out of it by about 9 meV, on average.", "The bands have a gap of 4.98 eV, against a gap of 3.96 eV in r²SCAN with spin–orbit coupling. HSE06 places f bands only roughly, so these results would be unreliable if the narrow f bands of La lay near a band edge, which this calculation doesn't tell.", "Within 0.3 eV of their bottom, the conduction bands have minima at the zone-boundary point k = (0, 0, 1) (one valley) and at Γ (one valley, 0.06 eV higher). Here k is in the reciprocal axes of the conventional cell. Valleys with a barrier of under 15 meV between them count as one."]}, "run_times": {"this_property": ["r²SCAN+SOC single point with band energies, 8 runs (18 atoms, 32 k-points): from 14 s (bands at 7 k-points) to 93 s (bands at 85 k-points) on 16 vCPUs (AMD EPYC), summing to 5.2 min.", "Gaussian-process model of a hybrid's correction to the bands, 4 runs: 2 to 3 s each on 4 vCPUs (AMD EPYC), summing to 10 s.", "HSE06+SOC single point with band energies, 3 runs (18 atoms, 16 k-points, light settings): from 1.7 min (bands at 12 k-points) to 2.9 min (bands at 18 k-points) on 16 vCPUs (AMD EPYC), summing to 6.5 min.", "BoltzTraP2, band interpolation and Boltzmann transport (18 atoms, 12 bands, 335 irreducible k-points): 6 s on 4 vCPUs (AMD EPYC).", "BoltzTraP2, band interpolation and search for valleys (18 atoms, 12 bands, 335 irreducible k-points): 3 s on 4 vCPUs (AMD EPYC).", "Together these used 3.2 vCPU-hours."]}}